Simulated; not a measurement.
{"formula": "V5S8", "space_group": "C2/m", "property": "surface energy and band edges", "of": {"face": "(1 0 0)", "terminations": ["S, with S at 0.35 Å and 3 V at 0.46 Å beneath it as cut", "VS2, with VS2 at 0.59 Å beneath it as cut"]}, "method": {"name": "r²SCAN on a slab", "program": "dft", "known_error": "Magnets with a gap are untested, and on ten faces of other crystals ionisation energies were on average 0.8 eV too low in r²SCAN and 0.4 eV off in HSE06, and up to 1.7 and 1.1 too low."}, "notes": ["The slab was started in the crystal's magnetic order, and no other was tried at the face.", "The moments are sizes, for each element's outermost atoms, however deep those lie. Each is within a sphere whose radius is about 0.4 of its atom's shortest bond, so a change in that bond at the face changes the value by that alone.", "The cut breaks 10.9 V–S (2.30 to 2.45 Å) and 5.4 V–V (2.98 to 3.12 Å) bonds per nm², for the two new faces together.", "The slab's two sides differ, so its energy and stress are their means, and any pair of numbers is in the order of the terminations.", "The slab's atoms weren't shaken in DFT, so any distortion that orders the orbitals at the face may have been missed. In our tests with a U on six faces whose ions have a choice of orbitals, shaking lowered two surface energies, by 12 and 23%.", "The slab is bare and stoichiometric. A learned potential (PET-OMat) chose its cut and starting positions, from which r²SCAN relaxed it, with its middle held. A reconstruction may have been missed.", "The remaining notes are on the crystal's structure and ground state.", "r²SCAN can choose the wrong magnetic order, or give one to a crystal that really has none."], "caution": "The crystal's structure or ground state is in some doubt; see the notes after the results.", "structure": {"cell": {"a": 11.388, "b": 6.846, "c": 8.058, "beta": 134.02}, "sites": [["V", "2a", 0, 0, 0], ["V", "4h", 0, 0.2804, 0.5], ["V", "4i", 0.2778, 0, 0.0352], ["S", "4i", 0.0141, 0, 0.3186], ["S", "4i", 0.4435, 0, 0.6577], ["S", "8j", 0.21, 0.2457, 0.1675]], "relaxed_in": "r²SCAN", "starting_structure": "a calculated one from the Materials Project", "slab": {"atoms": 130, "thickness_A": 20.5, "surface_cell": {"a": 10.6, "b": 10.55, "gamma": 99.3}}}, "values": {"mean_surface_energy_J_per_m2": 0.59, "ionisation_energy_eV": [4.93, 5.56], "electron_affinity_eV": [4.77, 5.4], "mean_tensile_surface_stress_averaged_over_directions_N_per_m": 1.0, "outer_atoms_move_out_from_slab_middle_A": [{"S": 0.06}, {"V": -0.55, "S": -0.02}], "moment_within_spheres_of_topmost_atoms_μB": [{"V": {"least": 1.27, "greatest": 1.92}}, {"V": 0.73}], "their_moment_within_spheres_in_the_crystal_μB": [{"V": {"least": 1.44, "greatest": 1.77}}, {"V": 1.44}]}, "ground_state": {"method": "r²SCAN", "program": "dft", "energy_above_hull_meV_per_atom": 0, "magnetic_order": "antiferromagnetic"}, "notes_on_the_results": {"notes": ["A calculation of the band edges in HSE06 failed.", "The remaining notes are on the crystal's structure and ground state.", "Only estimates put some other structures of this formula higher, so one may still be lower. They rest partly on a stored DFT result in the DFT code's r²SCAN+rVV10, shifted by a fit to the scale of the DFT code's r²SCAN, and partly on a structure that a learned potential relaxed, and DFT didn't.", "In its magnetic order, a distortion strains the crystal by up to 0.9% and shifts atoms by up to 0.07 Å, which is averaged out in the structure that is given.", "Calculated moments can open a gap as narrow as this crystal's in one that is really a metal, as r²SCAN's do in TaSe₂, though a real gap may also be wider."]}, "run_times": {"this_property": ["The learned potential PET-OMat, first guess at the structure, which DFT may not use (26 atoms): 10 s on 4 vCPUs (Intel Xeon).", "The learned potential PET-OMat, screening and relaxations of candidate slabs, 4 runs: from 57 s (at most 96 atoms, 1 face) to 5.3 min (at most 200 atoms, 5 faces) on 16 vCPUs, summing to 12 min.", "r²SCAN relaxation in a fixed cell, 5 runs (spin-polarised, cell with vacuum): from 19 min (52 atoms, 16 k-points, 7 steps) to 4.2 h (130 atoms, 9 k-points, 6 steps) on 16 vCPUs, summing to 7.2 h.", "r²SCAN relaxation in a fixed cell (52 atoms, 8 k-points, spin-polarised, cell with vacuum, 6 steps): 37 min on 32 vCPUs (AMD EPYC).", "r²SCAN single point, 13 runs (spin-polarised): from 23 s (26 atoms, 81 k-points) to 1.9 h (130 atoms, 9 k-points, cell with vacuum) on 16 vCPUs, summing to 4.0 h.", "r²SCAN single point (130 atoms, 36 k-points, spin-polarised, cell with vacuum): 57 min on 32 vCPUs (AMD EPYC).", "r²SCAN single point with band energies, 4 runs (spin-polarised): from 23 s (26 atoms, 18 k-points, bands at 1 k-point) to 30 min (78 atoms, 25 k-points, bands at 20 k-points, cell with vacuum) on 16 vCPUs, summing to 58 min.", "r²SCAN single point with band energies (130 atoms, 9 k-points, bands at 14 k-points, spin-polarised, cell with vacuum): 20 min on 32 vCPUs (AMD EPYC).", "HSE06 single point with band energies (26 atoms, 18 k-points, bands at 3 k-points, spin-polarised): 13 min on 16 vCPUs (Intel Xeon).", "HSE06 single point (52 atoms, 9 k-points, spin-polarised, cell with vacuum): 2.9 h on 16 vCPUs (AMD EPYC).", "r²SCAN relaxation in a fixed cell, with its SCF unconverged (52 atoms, 8 k-points, spin-polarised, cell with vacuum): 13 min on 16 vCPUs (AMD EPYC).", "HSE06 single point, with its SCF unconverged (78 atoms, 4 k-points, spin-polarised, cell with vacuum): 13 min on 32 vCPUs (AMD EPYC).", "HSE06 single point, unfinished (78 atoms, 4 k-points, spin-polarised, cell with vacuum): 10 h on 32 vCPUs (AMD EPYC).", "Together these used 638 vCPU-hours.", "These runs were for 3 cuts of its faces together."]}}